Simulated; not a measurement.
{"series": "Ions by the loss of Cl from RuCl3X, in the gas", "what_changes": "the ligand X", "about": "These values are gathered from the members' own records, and the series may have further members that aren't given here. A pair of members is compared in the methods that have both. The methods disagree on it if two put it in opposite orders, each by more than any stated margin, and it's otherwise too close to tell if one is within that margin. Signs are counted likewise. A percentage is null where the mean size is within the margin. Agreement between methods doesn't show that they're right.", "quantities": [{"quantity": "the threshold at 0 K of dissociative attachment, with the electron on what is lost, in eV", "methods_and_checks": ["A threshold is the least energy that an electron has to bring for the parts at rest, with no barrier or resonance calculated, and a negative one means that the step gives out energy. Single points in PySCF, in a triple-zeta basis with diffuse functions (quadruple zeta for CCSD(T)), on ωB97X-D3(BJ) structures, with a shared spin–orbit shift and, unless the value is vertical, zero-point energy. A member may never have been made. Each ion has the lowest form that any start reached. Other isomers weren't searched for, and may lie lower. Thresholds of attachment aren't checked against measurements."], "members": [{"member": "e⁻ + RuHCl3 → RuHCl2 + Cl⁻ (X = H)", "note": "The methods disagree on the spin of RuHCl3: the triplet is lower in PBE0-D3(BJ) and r²SCAN-D4, by up to 0.04 eV. The relaxed RuHCl3 is taken as the singlet in every method.", "ωB97M-V": -1.21, "PBE0-D3(BJ)": -1.1, "r²SCAN-D4": -0.92, "B2GP-PLYP-D3(BJ)": -0.9, "CCSD(T)": -1.09}, {"member": "e⁻ + RuMeCl3 → RuMeCl2 + Cl⁻ (X = Me)", "note": "The methods disagree on the spin of RuMeCl3: the triplet is lower in r²SCAN-D4, by up to 0.02 eV. The relaxed RuMeCl3 is taken as the singlet in every method.", "ωB97M-V": -1.09, "PBE0-D3(BJ)": -1.0, "r²SCAN-D4": -0.8, "B2GP-PLYP-D3(BJ)": -0.79, "CCSD(T)": -1.04}, {"member": "e⁻ + RuFCl3 → RuFCl2 + Cl⁻ (X = F)", "note": "The methods disagree on the spin of RuFCl3: the quintet is lower in PBE0-D3(BJ) and r²SCAN-D4, by up to 0.18 eV. The relaxed RuFCl3 is taken as the singlet in every method. In B2GP-PLYP-D3(BJ), RuFCl2 slid away from the electronic state that it started in.", "ωB97M-V": -1.31, "PBE0-D3(BJ)": -1.22, "r²SCAN-D4": -1.11, "B2GP-PLYP-D3(BJ)": -1.04, "CCSD(T)": -1.27}, {"member": "e⁻ + RuCl4 → RuCl3 + Cl⁻ (X = Cl)", "note": "The methods disagree on the spin of RuCl4: the quintet is lower in r²SCAN-D4, by up to 0.03 eV. The relaxed RuCl4 is taken as the singlet in every method.", "ωB97M-V": -1.19, "PBE0-D3(BJ)": -1.08, "r²SCAN-D4": -0.96, "B2GP-PLYP-D3(BJ)": -0.89, "CCSD(T)": -1.13}, {"member": "e⁻ + RuCl3Br → RuCl2Br + Cl⁻ (X = Br)", "note": "The methods disagree on the spin of RuCl3Br: the quintet is lower in r²SCAN-D4, by up to 0.02 eV. The relaxed RuCl3Br is taken as the singlet in every method.", "ωB97M-V": -1.21, "PBE0-D3(BJ)": -1.09, "r²SCAN-D4": -0.96, "B2GP-PLYP-D3(BJ)": -0.86, "CCSD(T)": -1.13}, {"member": "e⁻ + RuCl3(NH2) → RuCl2(NH2) + Cl⁻ (X = NH2, amido)", "ωB97M-V": -1.01, "PBE0-D3(BJ)": -0.86, "r²SCAN-D4": -0.67, "B2GP-PLYP-D3(BJ)": -0.72, "CCSD(T)": -0.84}, {"member": "e⁻ + RuCl3(OH) → RuCl2(OH) + Cl⁻ (X = OH, hydroxo)", "note": "The doublet of RuCl2(OH) lies too close to its quartet to be sure of its spin.", "ωB97M-V": -1.11, "PBE0-D3(BJ)": -1.02, "r²SCAN-D4": -0.9, "B2GP-PLYP-D3(BJ)": -0.79, "CCSD(T)": -0.99}], "agreement": {"margin": 0.05, "all methods": {"on_each_member's_sign": {"agree": 7, "disagree": 0}, "on_each_pair's_order": {"agree": 15, "disagree": 0, "too_close_to_tell": 6}}, "PBE0-D3(BJ) against ωB97M-V": {"on_each_member's_sign": {"agree": 7, "disagree": 0}, "on_each_pair's_order": {"agree": 17, "disagree": 0, "too_close_to_tell": 4}, "mean_difference": 0.109, "mean_absolute_difference_as_percent_of_the_mean_size": 9.3, "mean_absolute_difference_in_changes_between_members_as_percent_of_their_mean_size": 21.0}, "r²SCAN-D4 against ωB97M-V": {"on_each_member's_sign": {"agree": 7, "disagree": 0}, "on_each_pair's_order": {"agree": 16, "disagree": 0, "too_close_to_tell": 5}, "mean_difference": 0.259, "mean_absolute_difference_as_percent_of_the_mean_size": 22.3, "mean_absolute_difference_in_changes_between_members_as_percent_of_their_mean_size": 51.6}, "B2GP-PLYP-D3(BJ) against ωB97M-V": {"on_each_member's_sign": {"agree": 7, "disagree": 0}, "on_each_pair's_order": {"agree": 17, "disagree": 0, "too_close_to_tell": 4}, "mean_difference": 0.306, "mean_absolute_difference_as_percent_of_the_mean_size": 26.3, "mean_absolute_difference_in_changes_between_members_as_percent_of_their_mean_size": 25.0}, "CCSD(T) against ωB97M-V": {"on_each_member's_sign": {"agree": 7, "disagree": 0}, "on_each_pair's_order": {"agree": 16, "disagree": 0, "too_close_to_tell": 5}, "mean_difference": 0.0914, "mean_absolute_difference_as_percent_of_the_mean_size": 7.9, "mean_absolute_difference_in_changes_between_members_as_percent_of_their_mean_size": 47.6}}}, {"quantity": "the threshold at 0 K of dissociative ionisation, in eV", "methods_and_checks": ["A threshold is the least energy that an electron has to bring for the parts at rest, with no barrier or resonance calculated, and a negative one means that the step gives out energy. Single points in PySCF, in a triple-zeta basis with diffuse functions (quadruple zeta for CCSD(T)), on ωB97X-D3(BJ) structures, with a shared spin–orbit shift and, unless the value is vertical, zero-point energy. A member may never have been made. Each ion has the lowest form that any start reached. Other isomers weren't searched for, and may lie lower. The check that follows covers only the members that are marked as within it. On 16 measured thresholds of dissociative ionisation (of halomethanes, three hydrides and three carbonyls), ωB97M-V is off by a mean of 0.25 eV (2.1%), which passes the limit of 3% that was set beforehand, as do its trends."], "members": [{"member": "e⁻ + RuHCl3 → RuHCl2⁺ + Cl + 2 e⁻ (X = H)", "note": "The methods disagree on the spin of RuHCl3: the triplet is lower in PBE0-D3(BJ) and r²SCAN-D4, by up to 0.04 eV. The relaxed RuHCl3 is taken as the singlet in every method.", "ωB97M-V": 12.14, "PBE0-D3(BJ)": 12.06, "r²SCAN-D4": 12.1, "B2GP-PLYP-D3(BJ)": 12.16, "CCSD(T)": 12.14}, {"member": "e⁻ + RuMeCl3 → RuMeCl2⁺ + Cl + 2 e⁻ (X = Me)", "note": "The methods disagree on the spin of RuMeCl3: the triplet is lower in r²SCAN-D4, by up to 0.02 eV. The relaxed RuMeCl3 is taken as the singlet in every method. The methods disagree on the spin of RuMeCl2⁺: the quintet is lower in PBE0-D3(BJ) and r²SCAN-D4, by up to 0.09 eV. The relaxed RuMeCl2⁺ is taken as the triplet in every method.", "ωB97M-V": 11.72, "PBE0-D3(BJ)": 11.6, "r²SCAN-D4": 11.62, "B2GP-PLYP-D3(BJ)": 11.73, "CCSD(T)": 11.68}, {"member": "e⁻ + RuFCl3 → RuFCl2⁺ + Cl + 2 e⁻ (X = F)", "note": "The methods disagree on the spin of RuFCl3: the quintet is lower in PBE0-D3(BJ) and r²SCAN-D4, by up to 0.18 eV. The relaxed RuFCl3 is taken as the singlet in every method. The quintet of RuFCl2⁺ lies too close to its triplet to be sure of its spin.", "ωB97M-V": 12.29, "PBE0-D3(BJ)": 12.12, "r²SCAN-D4": 12.04, "B2GP-PLYP-D3(BJ)": 12.1, "CCSD(T)": 12.11}, {"member": "e⁻ + RuCl4 → RuCl3⁺ + Cl + 2 e⁻ (X = Cl)", "note": "The methods disagree on the spin of RuCl4: the quintet is lower in r²SCAN-D4, by up to 0.03 eV. The relaxed RuCl4 is taken as the singlet in every method.", "ωB97M-V": 12.09, "PBE0-D3(BJ)": 11.92, "r²SCAN-D4": 11.86, "B2GP-PLYP-D3(BJ)": 11.91, "CCSD(T)": 11.91}, {"member": "e⁻ + RuCl3Br → RuCl2Br⁺ + Cl + 2 e⁻ (X = Br)", "note": "The methods disagree on the spin of RuCl3Br: the quintet is lower in r²SCAN-D4, by up to 0.02 eV. The relaxed RuCl3Br is taken as the singlet in every method. The quintet of RuCl2Br⁺ lies too close to its triplet to be sure of its spin.", "ωB97M-V": 11.96, "PBE0-D3(BJ)": 11.78, "r²SCAN-D4": 11.72, "B2GP-PLYP-D3(BJ)": 11.78, "CCSD(T)": 11.76}, {"member": "e⁻ + RuCl3(NH2) → RuCl2(NH2)⁺ + Cl + 2 e⁻ (X = NH2, amido)", "note": "In the reference determinant of B2GP-PLYP-D3(BJ), RuCl2(NH2)⁺ is a mixture of spins (⟨S²⟩ is 2.30, against 2.00 for a pure triplet), which makes B2GP-PLYP-D3(BJ) less sure.", "ωB97M-V": 11.33, "PBE0-D3(BJ)": 11.14, "r²SCAN-D4": 11.14, "B2GP-PLYP-D3(BJ)": 11.5, "CCSD(T)": 11.26}, {"member": "e⁻ + RuCl3(OH) → RuCl2(OH)⁺ + Cl + 2 e⁻ (X = OH, hydroxo)", "ωB97M-V": 11.76, "PBE0-D3(BJ)": 11.59, "r²SCAN-D4": 11.52, "B2GP-PLYP-D3(BJ)": 11.63, "CCSD(T)": 11.66}], "agreement": {"margin": 0.05, "all methods": {"on_each_member's_sign": {"agree": 7, "disagree": 0}, "on_each_pair's_order": {"agree": 17, "disagree": 1, "too_close_to_tell": 3}}, "PBE0-D3(BJ) against ωB97M-V": {"on_each_member's_sign": {"agree": 7, "disagree": 0}, "on_each_pair's_order": {"agree": 19, "disagree": 0, "too_close_to_tell": 2}, "mean_difference": -0.154, "mean_absolute_difference_as_percent_of_the_mean_size": 1.3, "mean_absolute_difference_in_changes_between_members_as_percent_of_their_mean_size": 11.1}, "r²SCAN-D4 against ωB97M-V": {"on_each_member's_sign": {"agree": 7, "disagree": 0}, "on_each_pair's_order": {"agree": 18, "disagree": 1, "too_close_to_tell": 2}, "mean_difference": -0.184, "mean_absolute_difference_as_percent_of_the_mean_size": 1.5, "mean_absolute_difference_in_changes_between_members_as_percent_of_their_mean_size": 23.7}, "B2GP-PLYP-D3(BJ) against ωB97M-V": {"on_each_member's_sign": {"agree": 7, "disagree": 0}, "on_each_pair's_order": {"agree": 17, "disagree": 1, "too_close_to_tell": 3}, "mean_difference": -0.0686, "mean_absolute_difference_as_percent_of_the_mean_size": 1.1, "mean_absolute_difference_in_changes_between_members_as_percent_of_their_mean_size": 41.2}, "CCSD(T) against ωB97M-V": {"on_each_member's_sign": {"agree": 7, "disagree": 0}, "on_each_pair's_order": {"agree": 18, "disagree": 0, "too_close_to_tell": 3}, "mean_difference": -0.11, "mean_absolute_difference_as_percent_of_the_mean_size": 0.9, "mean_absolute_difference_in_changes_between_members_as_percent_of_their_mean_size": 24.4}}}, {"quantity": "the threshold at 0 K of dissociative attachment, with the electron on what remains, in eV", "methods_and_checks": ["A threshold is the least energy that an electron has to bring for the parts at rest, with no barrier or resonance calculated, and a negative one means that the step gives out energy. Single points in PySCF, in a triple-zeta basis with diffuse functions (quadruple zeta for CCSD(T)), on ωB97X-D3(BJ) structures, with a shared spin–orbit shift and, unless the value is vertical, zero-point energy. A member may never have been made. Each ion has the lowest form that any start reached. Other isomers weren't searched for, and may lie lower. Thresholds of attachment aren't checked against measurements."], "members": [{"member": "e⁻ + RuHCl3 → RuHCl2⁻ + Cl (X = H)", "note": "The methods disagree on the spin of RuHCl3: the triplet is lower in PBE0-D3(BJ) and r²SCAN-D4, by up to 0.04 eV. The relaxed RuHCl3 is taken as the singlet in every method.", "ωB97M-V": -0.33, "PBE0-D3(BJ)": -0.01, "r²SCAN-D4": 0.32, "B2GP-PLYP-D3(BJ)": 0.08, "CCSD(T)": -0.11}, {"member": "e⁻ + RuMeCl3 → RuMeCl2⁻ + Cl (X = Me)", "note": "The methods disagree on the spin of RuMeCl3: the triplet is lower in r²SCAN-D4, by up to 0.02 eV. The relaxed RuMeCl3 is taken as the singlet in every method.", "ωB97M-V": -0.16, "PBE0-D3(BJ)": 0.14, "r²SCAN-D4": 0.45, "B2GP-PLYP-D3(BJ)": 0.2, "CCSD(T)": -0.02}, {"member": "e⁻ + RuFCl3 → RuFCl2⁻ + Cl (X = F)", "note": "The methods disagree on the spin of RuFCl3: the quintet is lower in PBE0-D3(BJ) and r²SCAN-D4, by up to 0.18 eV. The relaxed RuFCl3 is taken as the singlet in every method. CCSD(T) is unsure, since its triples move it by 0.81 eV for this value.", "ωB97M-V": -1.31, "PBE0-D3(BJ)": -1.04, "r²SCAN-D4": -0.66, "B2GP-PLYP-D3(BJ)": -1.05, "CCSD(T)": -1.34}, {"member": "e⁻ + RuCl4 → RuCl3⁻ + Cl (X = Cl)", "note": "The methods disagree on the spin of RuCl4: the quintet is lower in r²SCAN-D4, by up to 0.03 eV. The relaxed RuCl4 is taken as the singlet in every method. CCSD(T) is unsure, since its triples move it by 0.84 eV for this value.", "ωB97M-V": -1.47, "PBE0-D3(BJ)": -1.15, "r²SCAN-D4": -0.76, "B2GP-PLYP-D3(BJ)": -1.04, "CCSD(T)": -1.42}, {"member": "e⁻ + RuCl3Br → RuCl2Br⁻ + Cl (X = Br)", "note": "The methods disagree on the spin of RuCl3Br: the quintet is lower in r²SCAN-D4, by up to 0.02 eV. The relaxed RuCl3Br is taken as the singlet in every method. CCSD(T) is unsure, since its triples move it by 0.85 eV for this value.", "ωB97M-V": -1.48, "PBE0-D3(BJ)": -1.14, "r²SCAN-D4": -0.76, "B2GP-PLYP-D3(BJ)": -0.98, "CCSD(T)": -1.4}, {"member": "e⁻ + RuCl3(NH2) → RuCl2(NH2)⁻ + Cl (X = NH2, amido)", "ωB97M-V": -0.09, "PBE0-D3(BJ)": 0.23, "r²SCAN-D4": 0.54, "B2GP-PLYP-D3(BJ)": 0.35, "CCSD(T)": 0.12}, {"member": "e⁻ + RuCl3(OH) → RuCl2(OH)⁻ + Cl (X = OH, hydroxo)", "note": "CCSD(T) is unsure, since its triples move it by 0.82 eV for this value.", "ωB97M-V": -0.62, "PBE0-D3(BJ)": -0.35, "r²SCAN-D4": -0.01, "B2GP-PLYP-D3(BJ)": -0.28, "CCSD(T)": -0.58}], "agreement": {"margin": 0.05, "all methods": {"on_each_member's_sign": {"agree": 3, "disagree": 3, "too_close_to_tell": 1}, "on_each_pair's_order": {"agree": 18, "disagree": 1, "too_close_to_tell": 2}}, "PBE0-D3(BJ) against ωB97M-V": {"on_each_member's_sign": {"agree": 4, "disagree": 2, "too_close_to_tell": 1}, "on_each_pair's_order": {"agree": 20, "disagree": 0, "too_close_to_tell": 1}, "mean_difference": 0.306, "mean_absolute_difference_as_percent_of_the_mean_size": 39.2, "mean_absolute_difference_in_changes_between_members_as_percent_of_their_mean_size": 4.2}, "r²SCAN-D4 against ωB97M-V": {"on_each_member's_sign": {"agree": 3, "disagree": 3, "too_close_to_tell": 1}, "on_each_pair's_order": {"agree": 20, "disagree": 0, "too_close_to_tell": 1}, "mean_difference": 0.654, "mean_absolute_difference_as_percent_of_the_mean_size": 83.9, "mean_absolute_difference_in_changes_between_members_as_percent_of_their_mean_size": 7.1}, "B2GP-PLYP-D3(BJ) against ωB97M-V": {"on_each_member's_sign": {"agree": 4, "disagree": 3}, "on_each_pair's_order": {"agree": 18, "disagree": 1, "too_close_to_tell": 2}, "mean_difference": 0.391, "mean_absolute_difference_as_percent_of_the_mean_size": 50.2, "mean_absolute_difference_in_changes_between_members_as_percent_of_their_mean_size": 12.7}, "CCSD(T) against ωB97M-V": {"on_each_member's_sign": {"agree": 5, "disagree": 1, "too_close_to_tell": 1}, "on_each_pair's_order": {"agree": 20, "disagree": 0, "too_close_to_tell": 1}, "mean_difference": 0.101, "mean_absolute_difference_as_percent_of_the_mean_size": 14.1, "mean_absolute_difference_in_changes_between_members_as_percent_of_their_mean_size": 15.2}}}]}